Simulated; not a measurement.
{"formula": "CsK2AsF6", "space_group": "P2_1/c", "property": "relaxed structure and formation energy", "method": {"name": "r²SCAN", "program": "dft", "known_error": "On oxides and halides in our tests, it missed measured formation enthalpies by 0.07 eV per atom and volumes by 1% on average. Its competing phases and elements may have used any of our builds. Put on one zero, their energies agreed within 0.13 meV per atom in nine of ten, but about one magnetic run in fifty ended in another state."}, "notes": ["The hull is built from a list of measured and predicted phases of these elements, in the same method. Most of those were relaxed by a learned potential and then loosely by DFT, which in a few left the potential's cell as it was.", "A label such as F1 counts that element's sites, in the structure's order.", "The formation energy is relative to bcc Cs, bcc K, black As (not its usual form) and F₂ molecules.", "The gap of a halide in r²SCAN is typically 25 to 35% too narrow, by our tests."], "values": {"formation_energy_eV_per_atom": -2.643, "energy_above_hull_meV_per_atom": 96, "cohesive_energy_eV_per_atom": 3.7, "band_gap_eV": 4.86, "gap_is_direct": true, "least_direct_gap_eV": 4.86, "density_g_per_cm3": 3.4, "volume_Å3_per_atom": 19.53, "magnetic_order": "none", "dimensions_of_bonding": 3, "is_polar": false, "nearest_neighbours_Å": {"As–F": 2.04, "K–F": 2.62, "Cs–F": 2.8}, "neighbours": {"Cs": "6 F (2 at 2.80, 2 at 3.03 and 2 at 3.16 Å) [2 more F at 3.79 Å]", "K": "6 F at 2.62 to 2.76 Å", "As": "6 F (2 at 2.04, 2 at 2.07 and 2 at 2.09 Å) [AsF₆ octahedron, angles 87 to 93°]", "F1": "1 As at 2.04 Å, 2 K at 2.62 and 2.72 Å and 1 Cs at 2.80 Å", "F2": "1 As at 2.09 Å, 2 K at 2.65 and 2.76 Å and 1 Cs at 3.16 Å", "F3": "1 As at 2.07 Å, 2 K at 2.63 and 2.66 Å and 1 Cs at 3.03 Å"}, "shortest_distances_of_other_pairs_Å": {"Cs–K": 3.83}, "lowest_mixture_of_other_formulas": [{"formula": "Cs2AsF5", "space_group": "Cmcm", "share_of_atoms": 0.4, "formation_energy_eV_per_atom": -2.691, "structure_is_by_analogy": true}, {"formula": "K2AsF5", "space_group": "Cmcm", "share_of_atoms": 0.4, "formation_energy_eV_per_atom": -2.694, "structure_is_by_analogy": true}, {"formula": "KF", "space_group": "Fm-3m", "share_of_atoms": 0.2, "formation_energy_eV_per_atom": -2.929, "structure_is_from": "the Materials Project"}], "energy_above_that_mixture_meV_per_atom": 96}, "structure": {"cell": {"a": 6.305, "b": 6.9, "c": 10.841, "beta": 124.09}, "sites": [["Cs", "2a", 0, 0, 0], ["K", "4e", 0.2173, 0.0294, 0.7255], ["As", "2d", 0.5, 0, 0.5], ["F", "4e", 0.202, 0.1475, 0.4814], ["F", "4e", 0.2376, 0.7201, 0.8768], ["F", "4e", 0.4333, 0.1274, 0.3085]], "relaxed_in": "r²SCAN", "before_relaxation": {"source": "a calculated one from the Alexandria database", "space_group": "P2_1/c", "cell": {"a": 6.397, "b": 6.931, "c": 11.141, "beta": 123.94}, "sites": [["Cs", "2a", 0, 0, 0], ["K", "4e", 0.2189, 0.0322, 0.7255], ["As", "2d", 0.5, 0, 0.5], ["F", "4e", 0.1989, 0.1471, 0.4777], ["F", "4e", 0.2504, 0.7305, 0.8888], ["F", "4e", 0.424, 0.1155, 0.306]]}}, "notes_on_the_results": {"notes": ["DFT reaches this structure both by itself and after a learned potential has taken the relaxation's first steps. No distortion of lower symmetry was looked for, except any that an order of spins or orbitals brings, so the crystal may be unstable against one.", "Another structure of this formula, one from the Materials Project in space group Fm-3m, lies 125 meV per atom above the crystal.", "No moments survive from a start with parallel spins.", "The band gap is direct, at the zone-boundary point k = (0, 0.5, 0.5). Here k is in the reciprocal axes of the conventional cell."]}, "run_times": {"relaxation_and_ground_state": ["The learned potential PET-MAD, first guess at the structure, which DFT may not use (20 atoms): 11 s on 4 vCPUs (Intel Xeon).", "r²SCAN single point, 2 runs (20 atoms, 24 k-points, spin-polarised): 29 to 30 s each on 4 vCPUs (Intel Xeon).", "r²SCAN single point (20 atoms, 96 k-points): 11 s on 16 vCPUs (Intel Xeon).", "r²SCAN relaxation, 2 runs (20 atoms): 6 s (18 k-points, 4 steps) and 12 s (24 k-points, 5 steps) on 16 vCPUs (Intel Xeon).", "r²SCAN single point with band energies, 3 runs (20 atoms, 24 k-points): from 12 s (bands at 27 k-points) to 26 s (bands at 79 k-points) on 16 vCPUs (Intel Xeon), summing to 52 s.", "Together these used 26 vCPU-minutes."]}}